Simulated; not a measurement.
{"formula": "W3Fe", "space_group": "Cmmm", "property": "altermagnetism and spin splitting", "method": {"name": "r²SCAN", "program": "dft", "known_error": "Its classing of a given order agreed with a second analysis for all 137 antiferromagnets in our tests, so it is as sure as the calculated order and structure."}, "notes": ["The values leave out spin–orbit coupling.", "The remaining notes are on the crystal's structure and ground state.", "r²SCAN puts the magnetic metals Cr, Fe and Co too low in energy beside many of their compounds, so one that has been made can seem unstable, most of all where that element is among its competing phases.", "r²SCAN can give a metal moments that are too large, or that the real one lacks, and can choose the wrong order."], "values": {"is_altermagnet": false, "largest_spin_moment_within_a_sphere_μB": 2.63}, "structure": {"cell": {"a": 3.154, "b": 4.376, "c": 8.667}, "sites": [["W", "2a", 0, 0, 0], ["W", "4l", 0, 0.5, 0.2606], ["Fe", "2d", 0, 0, 0.5]], "relaxed_in": "r²SCAN", "starting_structure": "a calculated one from the Alexandria database"}, "ground_state": {"method": "r²SCAN", "program": "dft", "energy_above_hull_meV_per_atom": 110, "magnetic_order": "antiferromagnetic"}, "notes_on_the_results": {"notes": ["In the calculated order, spins are parallel out to 8.18 Å, and opposed in all of the Fe–Fe pairs at 8.67 Å and in none at 8.75 Å. The real crystal's pattern can be another.", "It isn't an altermagnet, since a translation takes one spin's atoms to the other's, which makes the two spins' bands the same at every k-point. None of the orders that were searched is one."]}}